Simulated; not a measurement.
{"formula": "Cs3Rb2NpF9", "space_group": "P-3m1", "property": "orbital make-up of the electronic states", "method": {"name": "r²SCAN+U (U = 1 eV on Np), with Löwdin's projections of the states", "program": "dft", "known_error": "We haven't tested it with a U on an f shell, and without a U another choice of orbitals often changes a share by 10 to 60% of itself, and typically moves a centre by 0.1 eV, or by 0.3 for an early metal's d and 0.7 for a metal's p."}, "notes": ["The DFT code projects the states on free atoms' orbitals, made orthogonal by Löwdin's method, and our own script averages over energy, so counts and shares are approximate.", "A shell's centre is the mean energy of the middle 80% of its filled states, over all its element's atoms, and its marks are the means around their 10% and 90% points. Its count includes its share of the bonds, so a formally empty shell has one too.", "What a shell has below the lowest energy that is counted, as in the 2s bands of N, O and F, is left out, so its count can be short.", "Energies are from the valence-band top, and states are counted down to −12 eV, or −17 for Cs 5p and Rb 4p. A shell may have gaps between its marks, so its centre is a mean and needn't be a level. Weight in a distant band can pull a mark far out, and the centre too.", "The U lowers the filled states of the shell that it acts on and raises the empty ones, so these figures depend on its size.", "In reality the 5f states of Np are much changed by spin–orbit coupling and by correlation, which are left out, so their figures are only a rough guide.", "The shares of the highest filled and the lowest empty state are means over any states that are degenerate with them. Those within 0.3 eV can differ, since a flatter band nearby can outweigh that state.", "The rest of the states lies in shells that aren't named, such as most elements' outer s, or in no orbital, as between the atoms. Most metals' empty p shells aren't projected on, so their neighbours' counts and shares take in part of that weight.", "The empty d shell of Cs isn't projected on, so the other atoms' shares take in part of that weight.", "The d shell of Np is wide enough to take in part of the neighbours' states, so its weight in the filled states can be too high.", "These states are calculated without spin–orbit coupling, which would split Cs 5p and Rb 4p.", "The remaining notes are on the crystal's structure and ground state.", "The ground state's moments on neptunium are the spins alone, without the orbital moments that spin–orbit coupling brings. The real moments on neptunium, and their order, may be quite different, or they may vanish.", "With spin–orbit coupling a gap in r²SCAN+U is usually too narrow, so it needn't be nearer the real one than the gap without.", "r²SCAN+U can choose the wrong magnetic order, or give one to a crystal that really has none."], "caution": "The crystal's structure or ground state is in some doubt; see the notes after the results.", "values": {"filled_shells": {"Cs 5p": {"electrons_per_atom": 5.9, "centre_eV": -6.77, "lower_mark_eV": -7.1, "upper_mark_eV": -6.5}, "Rb 4p": {"electrons_per_atom": 6.0, "centre_eV": -8.29, "lower_mark_eV": -8.4, "upper_mark_eV": -7.7}, "Np 6d": {"electrons_per_atom": 1.2, "centre_eV": -4.32, "lower_mark_eV": -5.0, "upper_mark_eV": -4.1}, "Np 5f": {"electrons_per_atom": 3.7, "centre_eV": -0.81, "lower_mark_eV": -3.7, "upper_mark_eV": 0.0}, "F 2p": {"electrons_per_atom": 5.7, "centre_eV": -2.83, "lower_mark_eV": -4.4, "upper_mark_eV": -1.1}}, "shares_within_0.3_eV_of_the_valence_band_top_percent": {"Np 5f": 88, "F 2p": 11, "the rest": 1}, "shares_within_0.3_eV_of_the_conduction_band_bottom_percent": {"Np 5f": 93, "F 2p": 6, "the rest": 1}, "shares_of_the_highest_filled_state_percent": {"Np 5f": 87, "F 2p": 12, "the rest": 1}, "shares_of_the_lowest_empty_state_percent": {"Np 5f": 98, "F 2p": 2, "the rest": 1}, "other_spins_edge_below_the_valence_band_top_eV": 1.05, "other_spins_edge_above_the_conduction_band_bottom_eV": 0.24, "top_and_bottom_have_opposite_spins": false}, "structure": {"cell": {"a": 7.086, "c": 8.773}, "sites": [["Cs", "1a", 0, 0, 0], ["Cs", "2d", "1/3", "2/3", 0.2292], ["Rb", "2d", "1/3", "2/3", 0.8045], ["Np", "1b", 0, 0, 0.5], ["F", "3e", 0.5, 0, 0], ["F", "6i", 0.1404, 0.8596, 0.6498]], "relaxed_in": "r²SCAN+U (U = 1 eV on Np)", "starting_structure": "a calculated one from the Alexandria database"}, "ground_state": {"method": "r²SCAN+U", "program": "dft", "energy_above_hull_meV_per_atom": 56, "magnetic_order": "ferromagnetic", "kind_of_order_is_decided_in_this_method": false}, "notes_on_the_results": {"notes": ["The highest energy at which Cs 5p holds most of the states is −6.44 eV, and the next band begins 1.70 eV above that. The highest energy at which Rb 4p holds most of the states is −8.14 eV, and the next band begins 0.95 eV above that.", "The remaining notes are on the crystal's structure and ground state.", "The magnetic order is undecided, since the lowest states are too close to rank with confidence. The spins lie 7.1 Å or more apart and hardly couple, so they would be paramagnetic at all but the lowest temperatures.", "The electrons with a U may settle in several states, and this is the lowest that a search found in this cell."]}, "run_times": {"this_property": ["r²SCAN+U single point with density of states (15 atoms, 48 k-points, 567-point k-mesh for the density of states, spin-polarised): 38 s on 16 vCPUs (Intel Xeon)."]}}